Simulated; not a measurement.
{"formula": "NaLiCO3", "space_group": "P1", "property": "relaxed structure and formation energy", "method": {"name": "r²SCAN", "program": "dft", "known_error": "On oxides and halides in our tests, it missed measured formation enthalpies by 0.07 eV per atom and volumes by 1% on average. Its competing phases and elements may have used any of our builds. Put on one zero, their energies agreed within 0.13 meV per atom in nine of ten, but about one magnetic run in fifty ended in another state."}, "notes": ["A learned potential took the relaxation's first steps, and DFT finished it. No distortion of lower symmetry was looked for, except any that an order of spins or orbitals brings, so the crystal may be unstable against one.", "The hull is built from a list of measured and predicted phases of these elements, in the same method. Most of those were relaxed by a learned potential and then loosely by DFT, which in a few left the potential's cell as it was.", "A label such as Na1 counts that element's sites, in the structure's order.", "The formation energy is relative to bcc Na, bcc Li, graphite and O₂ molecules.", "The gap in r²SCAN is typically 20 to 30% too narrow, by our tests."], "structure": {"cell": {"a": 3.28, "b": 14.233, "c": 14.248, "alpha": 60.1, "beta": 87.51, "gamma": 87.7}, "sites": [["Na", "1a", 0, 0, 0], ["Na", "1a", -0.0028, 0.0246, 0.6874], ["Na", "1a", 0.0163, 0.7044, 0.3612], ["Na", "1a", 0.0515, 0.6381, 0.0662], ["Na", "1a", 0.072, 0.6745, 0.6754], ["Na", "1a", 0.0747, 0.3142, 0.7146], ["Na", "1a", 0.1143, 0.3248, 0.3518], ["Na", "1a", 0.9572, 0.9942, 0.3861], ["Na", "1a", 0.9935, 0.3556, 0.0355], ["Li", "1a", 0.473, 0.1959, 0.2411], ["Li", "1a", 0.4904, 0.9235, 0.2281], ["Li", "1a", 0.5091, 0.2238, 0.9325], ["Li", "1a", 0.5074, 0.8663, 0.9154], ["Li", "1a", 0.5328, 0.8796, 0.6308], ["Li", "1a", 0.5483, 0.549, 0.584], ["Li", "1a", 0.548, 0.5714, 0.9091], ["Li", "1a", 0.5634, 0.553, 0.2842], ["Li", "1a", 0.6031, 0.268, 0.555], ["C", "1a", 0.0331, 0.7655, 0.8228], ["C", "1a", 0.068, 0.4608, 0.4772], ["C", "1a", 0.5176, 0.7951, 0.4723], ["C", "1a", 0.5227, 0.7809, 0.1427], ["C", "1a", 0.5287, 0.1102, 0.7995], ["C", "1a", 0.5251, 0.1155, 0.4754], ["C", "1a", 0.5451, 0.4476, 0.8085], ["C", "1a", 0.5481, 0.4386, 0.1551], ["C", "1a", 0.9897, 0.1171, 0.1272], ["O", "1a", 0.0251, 0.7958, 0.8943], ["O", "1a", 0.0236, 0.8368, 0.7212], ["O", "1a", 0.0508, 0.6639, 0.8519], ["O", "1a", 0.0469, 0.5316, 0.3757], ["O", "1a", 0.0592, 0.4911, 0.5489], ["O", "1a", 0.0979, 0.3589, 0.5078], ["O", "1a", 0.4277, 0.1097, 0.392], ["O", "1a", 0.4383, 0.3474, 0.1663], ["O", "1a", 0.4728, 0.8807, 0.3792], ["O", "1a", 0.4683, 0.0174, 0.8081], ["O", "1a", 0.4773, 0.7007, 0.4833], ["O", "1a", 0.4912, 0.1218, 0.8832], ["O", "1a", 0.5123, 0.44, 0.9024], ["O", "1a", 0.5107, 0.8671, 0.0491], ["O", "1a", 0.528, 0.6869, 0.1503], ["O", "1a", 0.5291, 0.7887, 0.2289], ["O", "1a", 0.5236, 0.03, 0.5692], ["O", "1a", 0.5425, 0.3616, 0.8002], ["O", "1a", 0.58, 0.5413, 0.7227], ["O", "1a", 0.5887, 0.5213, 0.0599], ["O", "1a", 0.6042, 0.8043, 0.5547], ["O", "1a", 0.616, 0.4464, 0.2392], ["O", "1a", 0.6278, 0.1916, 0.7066], ["O", "1a", 0.6234, 0.2067, 0.465], ["O", "1a", 0.9899, 0.1479, 0.1985], ["O", "1a", 0.9859, 0.0153, 0.1578], ["O", "1a", 0.9933, 0.189, 0.0257]], "relaxed_in": "r²SCAN", "before_relaxation": {"source": "a measured one from the Crystallography Open Database", "space_group": "P1", "cell": {"a": 3.305, "b": 14.261, "c": 14.265, "alpha": 60.05, "beta": 88.3, "gamma": 88.41}, "sites": [["Na", "1a", 0, 0, 0], ["Na", "1a", 0.0002, 0.0256, 0.686], ["Na", "1a", 0.0132, 0.7048, 0.3592], ["Na", "1a", 0.0344, 0.6399, 0.0643], ["Na", "1a", 0.0441, 0.6736, 0.675], ["Na", "1a", 0.0483, 0.3151, 0.715], ["Na", "1a", 0.0844, 0.3261, 0.3509], ["Na", "1a", 0.9638, 0.9934, 0.3856], ["Na", "1a", 0.9899, 0.3571, 0.0327], ["Li", "1a", 0.4681, 0.195, 0.2408], ["Li", "1a", 0.4901, 0.9229, 0.2268], ["Li", "1a", 0.5021, 0.2239, 0.9308], ["Li", "1a", 0.5081, 0.8682, 0.9126], ["Li", "1a", 0.5231, 0.8808, 0.6278], ["Li", "1a", 0.5291, 0.5488, 0.5816], ["Li", "1a", 0.5321, 0.5725, 0.9081], ["Li", "1a", 0.5471, 0.5542, 0.2819], ["Li", "1a", 0.5721, 0.2679, 0.5545], ["C", "1a", 0.0214, 0.7674, 0.8213], ["C", "1a", 0.0502, 0.4615, 0.4754], ["C", "1a", 0.5106, 0.7942, 0.4717], ["C", "1a", 0.5157, 0.7823, 0.1409], ["C", "1a", 0.5195, 0.1121, 0.7979], ["C", "1a", 0.5201, 0.1159, 0.4739], ["C", "1a", 0.5283, 0.4481, 0.8073], ["C", "1a", 0.5307, 0.4398, 0.1527], ["C", "1a", 0.9865, 0.1173, 0.1261], ["O", "1a", 0.0163, 0.7974, 0.8918], ["O", "1a", 0.0168, 0.8369, 0.7196], ["O", "1a", 0.0307, 0.6654, 0.8515], ["O", "1a", 0.0366, 0.5318, 0.3741], ["O", "1a", 0.0379, 0.4921, 0.5459], ["O", "1a", 0.0706, 0.3601, 0.5069], ["O", "1a", 0.4331, 0.1089, 0.3908], ["O", "1a", 0.4374, 0.3478, 0.1637], ["O", "1a", 0.4715, 0.8796, 0.3791], ["O", "1a", 0.4799, 0.0191, 0.806], ["O", "1a", 0.4797, 0.7017, 0.4807], ["O", "1a", 0.4861, 0.122, 0.8815], ["O", "1a", 0.5022, 0.442, 0.9003], ["O", "1a", 0.5071, 0.8676, 0.0477], ["O", "1a", 0.5176, 0.6882, 0.1483], ["O", "1a", 0.5225, 0.7891, 0.2268], ["O", "1a", 0.5237, 0.0307, 0.5667], ["O", "1a", 0.5246, 0.3615, 0.8011], ["O", "1a", 0.549, 0.5413, 0.7214], ["O", "1a", 0.5667, 0.5222, 0.0596], ["O", "1a", 0.5746, 0.804, 0.5541], ["O", "1a", 0.5879, 0.4466, 0.2378], ["O", "1a", 0.5919, 0.1942, 0.7054], ["O", "1a", 0.5953, 0.2073, 0.4649], ["O", "1a", 0.9833, 0.1482, 0.1965], ["O", "1a", 0.9874, 0.0158, 0.157], ["O", "1a", 0.9928, 0.1879, 0.0251]]}}, "values": {"formation_energy_eV_per_atom": -1.954, "energy_above_hull_meV_per_atom": 0, "cohesive_energy_eV_per_atom": 5.09, "band_gap_eV": 5.38, "gap_is_direct": true, "least_direct_gap_eV": 5.38, "density_g_per_cm3": 2.33, "volume_Å3_per_atom": 10.66, "magnetic_order": "none", "dimensions_of_bonding": 3, "is_polar": true, "nearest_neighbours_Å": {"C–O": 1.28, "Li–O": 1.86, "Na–O": 2.3}, "neighbours": {"Na1, Na3, Na4 and Na8": "6 O (5 at 2.32 to 2.47 and 1 at 2.82 to 2.89 Å) [more O from 2.98 Å]", "Na2 and Na7": "6 O at 2.30 to 2.75 Å [more O from 2.97 Å]", "Na5, Na6 and Na9": "7 O at 2.32 to 2.93 Å [1 more O at 3.22 to 3.29 Å]", "Li1, Li5 and Li9": "4 O at 1.86 to 1.99 Å [LiO₄ tetrahedron, angles 100 to 126°]", "Li2, Li3, Li4, Li6, Li7 and Li8": "4 O at 1.91 to 2.03 Å [LiO₄ tetrahedron, angles 100 to 121°]", "C1, C2, C3, C4, C5, C6, C7, C8 and C9": "3 O at 1.28 to 1.29 Å", "O1, O4 and O26": "1 C at 1.29 Å, 2 Li at 2.01 to 2.03 Å and 1 Na at 2.36 Å", "O2, O6 and O25": "1 C at 1.29 Å, 2 Li at 1.98 to 1.99 Å and 2 Na at 2.47 to 2.70 Å", "O3, O5 and O27": "1 C at 1.29 Å, 2 Li at 1.98 to 2.03 Å and 2 Na (1 at 2.44 to 2.45 and 1 at 2.88 to 2.89 Å)", "O7, O9, O10, O13, O14, O15, O16, O17, O18, O19, O22 and O24": "1 C at 1.28 to 1.29 Å, 1 Li at 1.86 to 1.93 Å and 2 Na at 2.30 to 2.37 Å", "O8 and O23": "1 C at 1.29 Å, 1 Li at 1.87 to 1.88 Å and 3 Na at 2.37 to 2.75 Å", "O11, O12, O20 and O21": "1 C at 1.28 to 1.29 Å, 1 Li at 1.87 to 1.92 Å and 3 Na (2 at 2.33 to 2.50 and 1 at 2.82 to 2.93 Å)"}, "shortest_distances_of_other_pairs_Å": {"Na–C": 2.8, "Na–Li": 3.01, "Na–Na": 3.28, "Li–Li": 3.28}, "lowest_mixture_of_other_formulas": [{"formula": "Li2CO3", "space_group": "C2/c", "share_of_atoms": 0.5, "formation_energy_eV_per_atom": -2.024, "structure_is_from": "the Materials Project"}, {"formula": "Na2CO3", "space_group": "P2_1/c", "share_of_atoms": 0.5, "formation_energy_eV_per_atom": -1.877, "structure_is_by_analogy": true}], "energy_above_that_mixture_meV_per_atom": -4}, "measured": ["Measured at 295 K: a = 3.305 Å, b = 14.261 Å, c = 14.265 Å, α = 60.05°, β = 88.30° and γ = 88.41° (Yatsenko et al., Acta Crystallographica C, 1996; COD 2004377). The relaxed volume is 1.1% smaller. In the measured cell, the relaxed fractional coordinates put every atom within 0.09 Å of its measured place.", "Measured: volume 10.78 Å³/atom (295 K, diffraction)."], "notes_on_the_results": {"notes": ["Through its 6 to 7 O, each Na shares edges with 2 Na, 2 to 3 Li and 1 to 2 C, and corners with 3 to 6 Na, 3 to 4 Li and 3 to 4 C. Through its 4 O, each Li shares edges with 0 to 4 Na, and corners with 1 to 6 Na, 2 Li (Li–O–Li 108 to 111°) and 4 C. Through its 3 O, each C shares edges with 0 to 2 Na, and corners with 1 to 6 Na and 3 to 6 Li.", "Another structure of this formula, one from the Materials Project in space group P-6, lies 1 meV per atom above the crystal, which counts as a tie, and has nearly the same volume.", "The relaxed crystal is itself among the listed phases, one from the Materials Project, and the Materials Project or the COD lists a sample in its space group.", "No moments survive from a start with parallel spins.", "The band gap is direct, at Γ. The valence bands are as high at the zone-boundary point k = (0.5, 0, 0), to within 0.01 eV. Here k is in the reciprocal axes of the conventional cell."]}, "run_times": {"relaxation_and_ground_state": ["The learned potential PET-MAD, first guess at the structure, which DFT may not use (54 atoms): 21 s on 4 vCPUs (Intel Xeon).", "r²SCAN single point, 2 runs (54 atoms): 29 s (24 k-points, spin-polarised) and 53 s (84 k-points) on 16 vCPUs (AMD EPYC).", "r²SCAN relaxation (54 atoms, 24 k-points, 5 steps): 26 s on 16 vCPUs (AMD EPYC).", "r²SCAN single point with band energies, 2 runs (54 atoms, 24 k-points): 55 s (bands at 29 k-points) and 63 s (bands at 92 k-points) on 16 vCPUs (AMD EPYC).", "Together these used 62 vCPU-minutes."]}}